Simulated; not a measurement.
{"formula": "SrCa2Ag", "space_group": "Cmcm", "property": "Bader charges", "method": {"name": "r²SCAN, with Bader's analysis of the density", "program": "our DFT code", "known_error": "In our tests on over 100 crystals, our DFT code's and VASP's mean charges of an element differed by 0.01 e in the median, and by about 0.3 e at most, in perchlorates, where our DFT code's match a calculation with all the electrons."}, "notes": ["A Bader charge is not an oxidation state: in a salt it's usually smaller, and in an alloy it also counts how the atoms share the space.", "Our own script averages the atoms' charges, and gives any maximum of the density on a bond between two like atoms of a non-metal or metalloid to those atoms."], "caution": "Some of these results are doubtful; see the notes after them.", "values": {"mean_charges_e": null}, "structure": {"cell": {"a": 4.431, "b": 13.34, "c": 10.012}, "sites": [["Sr", "4c", 0, 0.068, 0.25], ["Ca", "8f", 0, 0.3514, 0.0629], ["Ag", "4c", 0, 0.7563, 0.25]], "relaxed_in": "r²SCAN", "starting_structure": "a calculated one from the Alexandria database"}, "ground_state": {"method": "r²SCAN", "program": "our DFT code", "energy_above_hull_meV_per_atom": 14, "magnetic_order": "ferromagnetic", "kind_of_order_is_decided_in_this_method": false}, "notes_on_the_results": {"notes": ["A run for this analysis departs from the ground state's: a moment differs by 0.21 μB. So one of the two isn't converged, or they are in different states. For that reason its figures, which follow, don't count as the crystal's values.", "Bader charges, in e, as each element's mean: Sr +1.10, Ca +0.74 and Ag −2.57.", "The atoms' regions have mean volumes, in Å³, of: Sr 28.4, Ca 29.9 and Ag 59.7.", "The remaining notes are on the crystal's structure and ground state.", "The magnetic order is undecided, since the lowest states are too close to rank with confidence. DFT often gives a metal weak moments that the real one lacks, so this one's may not be real."]}, "run_times": {"this_property": ["Our DFT code, r²SCAN single point with Bader charges (8 atoms, 288 k-points, spin-polarised): 83 s on 16 vCPUs (AMD EPYC)."]}}